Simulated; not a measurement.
{"formula": "Lu7YO12", "space_group": "I2_12_12_1", "property": "second-order optical susceptibility", "method": {"name": "r²SCAN perturbation theory to third order, for the electrons at low frequency with the ions held", "program": "The DFT code, with our own scripts for the figures over directions", "known_error": "In our tests on 17 crystals with gaps over 1.5 eV in r²SCAN, a main entry was typically 15% from the one measured with infrared light and at worst 3 times it, in NaNO₂, and small entries were far rougher."}, "notes": ["The response has local fields but no excitons, and keeps r²SCAN's own gap, which is about 4.1 eV on its k-mesh, though a mesh can miss the band edges.", "d is half of χ⁽²⁾, in Voigt's notation with x, y and z along a, b and c. Symmetry, and Kleinman's at low frequency, gives the entries that aren't listed, and all change sign in the inverted crystal.", "A powder's d is Kurtz and Perry's root mean square over orientations, which ignores phase matching. The largest d is a size, without its sign.", "Miller's ratio is the powder's d over the cube of the mean linear susceptibility.", "A direction in square brackets is a lattice vector's.", "The remaining notes are on the crystal's structure and ground state.", "The gap in r²SCAN is typically 20 to 30% too narrow, by our tests."], "values": {"powder_d_pm_per_V": 0.12, "largest_d_with_pump_and_harmonic_polarised_alike_pm_per_V": 0.16, "light_polarised_for_that_d": "along [111]", "d_pm_per_V": {"d14": 0.14}, "refractive_indices_for_light_polarised": {"along a": 1.965, "along b": 1.963, "along c": 1.965}, "miller_ratio_pm_per_V": 0.005}, "structure": {"cell": {"a": 10.386, "b": 10.392, "c": 10.393}, "sites": [["Lu", "4a", 0.2159, 0, 0.25], ["Lu", "4a", 0.718, 0, 0.25], ["Lu", "4b", 0.25, 0.2831, 0], ["Lu", "4b", 0.25, 0.7843, 0], ["Lu", "4c", 0, 0.25, 0.2169], ["Lu", "8d", 0.0008, 0.4998, 0.4985], ["Y", "4c", 0, 0.25, 0.7176], ["O", "8d", 0.0972, 0.1418, 0.3698], ["O", "8d", 0.0993, 0.3604, 0.8722], ["O", "8d", 0.1296, 0.4019, 0.1426], ["O", "8d", 0.1312, 0.0945, 0.6393], ["O", "8d", 0.1413, 0.1302, 0.0976], ["O", "8d", 0.1431, 0.3704, 0.5971]], "relaxed_in": "r²SCAN", "starting_structure": "a guess, made by putting other elements into another crystal's structure, and relaxing or resizing it with learned potentials"}, "ground_state": {"method": "r²SCAN", "program": "dft", "energy_above_hull_meV_per_atom": 2, "magnetic_order": "none"}, "run_times": {"this_property": ["r²SCAN DFPT Raman tensors and χ⁽²⁾ with their ground state (40 atoms, 2×2×2 k-mesh, 3×3×3 k-mesh for the density and further k-points of its own for the field's response): 4.7 min on 16 vCPUs (Intel Xeon)."]}}